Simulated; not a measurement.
{"formula": "YGaTeO6", "space_group": "P-31c", "property": "large polarons", "method": {"name": "r²SCAN, by Fröhlich's model and Feynman's solution of it, from the band masses, the Born charges and the vibrations at Γ", "program": "dft", "known_error": "In our tests on six simple semiconductors and halides, the electrons' coupling lay within 20% of the value that follows from measurements in five (listed by Devreese, arXiv:cond-mat/0004497) and was half of it in CuCl (whose measured phonon we took from memory), and holes, edges of d or f bands and compounds of Pb, Bi or Po weren't tested."}, "notes": ["Spin–orbit coupling is left out. Where an edge is made of the levels of Te, other than s levels, it can change that carrier's mass severalfold, and the other values change with the mass.", "Masses are in electron masses, at the polar phonons' energy from each band edge, and α is the Fröhlich coupling. The model leaves out short-range forces, which can trap a carrier whatever its α.", "Here k is in the reciprocal vectors of the cell that is given.", "The remaining notes are on the crystal's structure and ground state.", "The gap in r²SCAN is typically 20 to 30% too narrow, by our tests."], "structure": {"cell": {"a": 5.101, "c": 9.781}, "sites": [["Y", "2b", 0, 0, 0], ["Ga", "2c", "1/3", "2/3", 0.25], ["Te", "2d", "2/3", "1/3", 0.25], ["O", "12i", 0.0085, 0.3665, 0.6402]], "relaxed_in": "r²SCAN", "starting_structure": "a calculated one from the Alexandria database"}, "values": {"electron_frohlich_coupling": 1.98, "electron_polaron_binding_meV": 138, "electron_polaron_mass_m_e": 0.74, "hole_frohlich_coupling": null, "hole_polaron_binding_meV": null, "hole_polaron_mass_m_e": null, "mean_longitudinal_polar_phonon_meV": 68}, "ground_state": {"method": "r²SCAN", "program": "dft", "energy_above_hull_meV_per_atom": 0, "magnetic_order": "none"}, "notes_on_the_results": {"notes": ["ε∞ is 3.63 and ε₀ is 12.4, and 1/ε∞ − 1/ε₀, as a mean over directions, is 0.195. The longitudinal polar modes that screen most lie between 27 and 93 meV. One mean stands for them only roughly.", "Electrons, at Γ: the conductivity mass is 0.51, and α uses ⟨√m⟩² = 0.49. Summed over the polar modes, α is 1.98, and with a mean phonon of 68 meV the length √(ħ/2mω) is 10.7 Å. The polaron is bound by 138 meV, and its mass is 0.74.", "Holes, at a point near k = (0.22, 0.18, 0.16): the conductivity mass is 6.8, and α uses ⟨√m⟩² = 7.1. Summed over the polar modes, α is 7.52, and with a mean phonon of 68 meV the length √(ħ/2mω) is 2.8 Å. The polaron is bound by 605 meV, and its mass is 200. With the band's anisotropy, the coupling adds to the polaron's mass, to first order, as α = 8.95 would in a round band. By direction and band, the masses run from about 3.4 to 19 or more, so one mass stands for them only roughly. The polaron's binding and mass are unsure, since so strongly coupled a carrier may well trap itself and hop, which a large polaron's model doesn't describe. None of these numbers for the holes counts as a value, since in r²SCAN another valley at a point near k = (0.33, 0.33, 0.42), or a flat stretch of the band, lies within 0.05 eV of their edge, and the model leaves that out.", "Each band within 0.12 eV of an edge is calculated out to 0.4 Å⁻¹ from it, and interpolated smoothly between the calculated directions. The conductivity mass is from the carriers' mean squared speed in those bands, by Boltzmann's weights. Their kT is set to two fifths of the phonons' energy, so that a parabolic band's current would be carried at that energy.", "For the coupling and the range of masses, a band is taken as a parabola in each direction, which understates α and the polaron's mass where it flattens further out. Where it doesn't reach the phonons' energy, the parabola is fitted where it comes nearest to that, and is rough. In the coupling, a split-off band counts by its Boltzmann factor at 300 K, or is left out if it's over 0.04 eV away and flat in some direction. A polaron's mass is the conductivity mass times the factor that Feynman's whole solution gives for the ellipsoid that best fits its band."]}, "run_times": {"this_property": ["r²SCAN DFPT Γ-point phonons, permittivity and Born charges with their ground state (18 atoms, 48 k-points, further k-points of its own for the field's response): 31 s on 16 vCPUs (AMD EPYC).", "r²SCAN single point with band energies, 2 runs (18 atoms, 48 k-points): 7 s (bands at 56 k-points) and 24 s (bands at 393 k-points) on 16 vCPUs (AMD EPYC).", "r²SCAN single point with band energies, 2 runs (18 atoms, 48 k-points): 9 s (bands at 3 k-points) and 13 s (bands at 24 k-points) on 4 vCPUs (AMD EPYC).", "Together these used 18 vCPU-minutes."]}}